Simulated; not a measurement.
{"formula": "Rb5PSe4Cl2", "space_group": "Amm2", "property": "relaxed structure and formation energy", "method": {"name": "r²SCAN+rVV10", "program": "dft"}, "notes": ["A learned potential took the relaxation's first steps, and DFT finished it. No distortion of lower symmetry was looked for, except any that an order of spins or orbitals brings, so the crystal may be unstable against one.", "The hull is built from a list of measured and predicted phases of these elements, in the same method. Most of those were relaxed by a learned potential and then loosely by DFT, which in a few left the potential's cell as it was.", "A label such as Rb1 counts that element's sites, in the structure's order.", "Our list of phases has no other structure of this formula, so none was compared.", "The gap in r²SCAN+rVV10 is typically 20 to 30% too narrow, by our tests."], "structure": {"cell": {"a": 9.996, "b": 10.907, "c": 7.903}, "sites": [["Rb", "2a", 0, 0, 0], ["Rb", "8f", 0.2537, 0.1905, 0.4979], ["P", "2b", 0.5, 0, 0.0292], ["Se", "4c", 0.3192, 0, 0.8659], ["Se", "4e", 0.5, 0.1626, 0.1942], ["Cl", "4d", 0, 0.242, 0.2476]], "relaxed_in": "r²SCAN+rVV10", "before_relaxation": {"source": "a calculated one from the Alexandria database", "space_group": "Amm2", "cell": {"a": 10.054, "b": 11.55, "c": 8.122}, "sites": [["Rb", "2a", 0, 0, 0], ["Rb", "8f", 0.2553, 0.1975, 0.4876], ["P", "2b", 0.5, 0, 0.0139], ["Se", "4c", 0.3187, 0, 0.8533], ["Se", "4e", 0.5, 0.1545, 0.1786], ["Cl", "4d", 0, 0.2336, 0.2362]]}}, "values": {"formation_energy_eV_per_atom": -1.392, "energy_above_hull_meV_per_atom": 73, "cohesive_energy_eV_per_atom": 3.15, "band_gap_eV": 2.17, "gap_is_direct": true, "least_direct_gap_eV": 2.17, "density_g_per_cm3": 3.26, "volume_Å3_per_atom": 35.9, "magnetic_order": "none", "dimensions_of_bonding": 3, "is_polar": true, "nearest_neighbours_Å": {"P–Se": 2.2, "Rb–Cl": 3.26}, "neighbours": {"Rb1": "4 Cl (2 at 3.29 and 2 at 3.45 Å) and 2 Se at 3.36 Å", "Rb2": "2 Cl at 3.26 and 3.30 Å and 4 Se at 3.32 to 3.63 Å", "P": "4 Se (2 at 2.20 and 2 at 2.22 Å)", "Se1": "1 P at 2.22 Å and 5 Rb (1 at 3.36, 2 at 3.59 and 2 at 3.63 Å)", "Se2": "1 P at 2.20 Å and 4 Rb (2 at 3.32 and 2 at 3.45 Å)", "Cl": "6 Rb at 3.26 to 3.45 Å"}, "lowest_mixture_of_other_formulas": [{"formula": "Rb3PSe4", "space_group": "Pnma", "share_of_atoms": 0.667, "formation_energy_eV_per_atom": -1.056, "structure_is_from": "Alexandria"}, {"formula": "RbCl", "space_group": "Pm-3m", "share_of_atoms": 0.333, "formation_energy_eV_per_atom": -2.282, "structure_is_from": "the Materials Project"}], "energy_above_that_mixture_meV_per_atom": 73}, "notes_on_the_results": {"notes": ["The formation energy is relative to bcc Rb, black P (measured enthalpies usually start from red P or else from white P, which lies higher), trigonal Se and Cl₂ molecules.", "The RbCl in the mixture lies 5 meV per atom below its usual form, which is in space group Fm-3m (COD 9009736).", "No moments survive from a start with parallel spins.", "The band gap is direct, at the zone-boundary point k = (0, 1, 0). Here k is in the reciprocal axes of the conventional cell."], "on_the_method": {"known_error": "On compounds with a large volume per atom in our tests, it missed measured formation enthalpies by 0.06 eV per atom and volumes by 1.7% on average. Its competing phases and elements may have used any of our builds. Put on one zero, their energies agreed within 0.13 meV per atom in nine of ten, but about one magnetic run in fifty ended in another state."}}, "run_times": {"relaxation_and_ground_state": ["The learned potential PET-MAD, first guess at the structure, which DFT may not use (12 atoms): 7 s on 4 vCPUs (AMD EPYC).", "r²SCAN+rVV10 single point (12 atoms, 24 k-points, spin-polarised): 28 s on 4 vCPUs (Intel Xeon).", "r²SCAN+rVV10 relaxation, 2 runs (12 atoms): 13 s (24 k-points, 7 steps) and 13 s (96 k-points, 2 steps) on 16 vCPUs (Intel Xeon).", "r²SCAN+rVV10 single point with band energies (12 atoms, 32 k-points, bands at 55 k-points): 15 s on 16 vCPUs (Intel Xeon).", "r²SCAN+rVV10 single point with band energies (12 atoms, 32 k-points, bands at 11 k-points): 23 s on 4 vCPUs (Intel Xeon).", "Together these used 15 vCPU-minutes."]}}